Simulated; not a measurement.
{"formula": "Ru3Ir5", "space_group": "Pmm2", "property": "Mössbauer parameters", "of": {"nucleus": "99Ru"}, "method": {"name": "r²SCAN", "program": "dft", "known_error": "In our tests its isomer shifts missed 11 measured ones by 0.06 mm/s on average, of a range of 1.9."}, "notes": ["The parameters are for atoms at rest. Velocities are for the γ ray of 89.4 keV. The coupling is eQVzz, for the excited level's tabulated quadrupole moment Q of +231 mb (Stone, IAEA, INDC(NDS)-0833, 2021). A site's number counts its element's sites in the structure's order.", "The isomer shift is against Ru metal, from the density at the nucleus by a straight line that is fitted to the measured shifts of 11 sites. Four of those are complex ions, which we calculated in salts of our own choice. We haven't compared this nucleus's calculated couplings with measured ones.", "Spin–orbit coupling is left out, which can move the gradients at and beside Ir. In our tests it moved some heavy elements' by next to nothing, and Bi's in Bi₂Se₃ by over half."], "caution": "The crystal's structure or ground state is in some doubt; see the notes after the results.", "values": {"sites": {"Ru1": {"isomer_shift_mm_per_s": -0.09, "quadrupole_coupling_mm_per_s": 0.06, "Vzz_1e21_V_per_m2": 0.79, "asymmetry": 0.51, "Vzz_axis": "along b"}, "Ru2": {"isomer_shift_mm_per_s": -0.06, "quadrupole_coupling_mm_per_s": -0.03, "Vzz_1e21_V_per_m2": -0.39, "asymmetry": 0.56, "Vzz_axis": "along c"}, "Ru3": {"isomer_shift_mm_per_s": -0.08, "quadrupole_coupling_mm_per_s": -0.02, "Vzz_1e21_V_per_m2": -0.29, "asymmetry": 0.71, "Vzz_axis": "along c"}}, "mean_isomer_shift_mm_per_s": -0.08}, "structure": {"cell": {"a": 2.724, "b": 4.332, "c": 9.463}, "sites": [["Ru", "1a", 0, 0, 0], ["Ru", "1b", 0, 0.5, 0.1614], ["Ru", "1c", 0.5, 0, 0.2431], ["Ir", "1a", 0, 0, 0.4931], ["Ir", "1b", 0, 0.5, 0.6626], ["Ir", "1c", 0.5, 0, 0.7484], ["Ir", "1d", 0.5, 0.5, 0.4078], ["Ir", "1d", 0.5, 0.5, 0.9166]], "relaxed_in": "r²SCAN", "starting_structure": "a calculated one from the Alexandria database"}, "ground_state": {"method": "r²SCAN", "program": "dft", "energy_above_hull_meV_per_atom": 47, "magnetic_order": "none"}, "notes_on_the_results": {"notes": ["By Löwdin's projections, Ru1's d orbitals hold 7.19 electrons, and dxy + dx²−y² − (dxz + dyz)/2 − dz² is +0.06, with z along the axis of Vzz; Ru2's d orbitals hold 7.17 electrons, and dxy + dx²−y² − (dxz + dyz)/2 − dz² is +0.02, with z along the axis of Vzz; Ru3's d orbitals hold 7.18 electrons, and dxy + dx²−y² − (dxz + dyz)/2 − dz² is +0.01, with z along the axis of Vzz. These counts move charge from anions to cations, so they compare only between sites with like neighbours, and to about 0.03 electron. A positive imbalance makes Vzz more positive, but uneven p orbitals, which aren't counted, often outweigh it.", "The remaining notes are on the crystal's structure and ground state.", "Another structure of this formula, one from Alexandria in space group I-4m2, lies 36 meV per atom below the crystal."]}, "run_times": {"this_property": ["r²SCAN single point with electric field gradients, 2 runs (8 atoms): 32 s (1,650 k-points) and 63 s (3,528 k-points) on 16 vCPUs (Intel Xeon).", "r²SCAN single point (8 atoms, 792 k-points): 73 s on 4 vCPUs (Intel Xeon).", "Together these used 30 vCPU-minutes."]}}